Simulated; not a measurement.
{"formula": "CsRbHgF6", "space_group": "P3m1", "property": "electric field gradients and quadrupole couplings", "method": {"name": "r²SCAN", "program": "dft", "known_error": "These runs use the DFT code's usual PAW data, as the ground state did."}, "notes": ["The gradients are for atoms at rest. Vzz is the tensor's principal value of largest size. A coupling is the size of eQVzz/h, for the isotope's tabulated quadrupole moment Q (Stone, IAEA, INDC(NDS)-0833, 2021). A site's number counts its element's sites in the structure's order.", "Spin–orbit coupling is left out, which can move the gradients at and beside Hg. In our tests it moved some heavy elements' by next to nothing, and Bi's in Bi₂Se₃ by over half.", "We haven't compared a gradient at Hg with measurement, so the known error doesn't cover it.", "The gradients are those of the magnetic state, whose order, uneven filling of the orbitals or slight distortion can give a site a gradient or an asymmetry that the structure's symmetry forbids. Where it makes a site's atoms differ, the largest is given. An NQR line leaves out the hyperfine field of that order, which would split it.", "The remaining notes are on the crystal's structure and ground state.", "The gap of a halide in r²SCAN is typically 25 to 35% too narrow, by our tests.", "r²SCAN can choose the wrong magnetic order, or give one to a crystal that really has none."], "structure": {"cell": {"a": 6.241, "c": 4.905}, "sites": [["Cs", "1a", 0, 0, 0], ["Rb", "1b", "1/3", "2/3", 0.4285], ["Hg", "1c", "2/3", "1/3", 0.7125], ["F", "3d", 0.5017, 0.4983, 0.9326], ["F", "3d", 0.828, 0.172, 0.4818]], "relaxed_in": "r²SCAN", "starting_structure": "a calculated one from the Alexandria database"}, "values": {"sites": {"Cs": {"Vzz_1e21_V_per_m2": 0.49, "asymmetry": 0.14, "isotope": "133Cs", "quadrupole_coupling_size_MHz": 0.041, "highest_NQR_line_MHz": 0.009}, "Rb": {"Vzz_1e21_V_per_m2": -0.76, "asymmetry": 0.02, "isotope": "87Rb", "quadrupole_coupling_size_MHz": 2.44, "highest_NQR_line_MHz": 1.22}, "Hg": {"Vzz_1e21_V_per_m2": 4.57, "asymmetry": 0.01, "Vzz_axis": "along c", "isotope": "201Hg", "quadrupole_coupling_size_MHz": 42.8, "highest_NQR_line_MHz": 21.4}, "F1": {"Vzz_1e21_V_per_m2": 20.8, "asymmetry": 0.01}, "F2": {"Vzz_1e21_V_per_m2": 20.8, "asymmetry": 0.06}}}, "ground_state": {"method": "r²SCAN", "program": "dft", "energy_above_hull_meV_per_atom": 2, "magnetic_order": "antiferromagnetic"}, "run_times": {"this_property": ["r²SCAN single point with electric field gradients (18 atoms, 144 k-points, spin-polarised): 64 s on 4 vCPUs (Intel Xeon)."]}}